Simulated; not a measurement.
{"formula": "YIrSi", "space_group": "P4/nmm", "property": "Bader charges", "method": {"name": "r²SCAN, with Bader's analysis of the density", "program": "our DFT code", "known_error": "In our tests on over 100 crystals, our DFT code's and VASP's mean charges of an element differed by 0.01 e in the median, and by about 0.3 e at most, in perchlorates, where our DFT code's match a calculation with all the electrons."}, "notes": ["A Bader charge is not an oxidation state: in a salt it's usually smaller, and in an alloy it also counts how the atoms share the space.", "Our own script averages the atoms' charges, and gives any maximum of the density on a bond between two like atoms of a non-metal or metalloid to those atoms.", "Electrons between the atoms, as in an electride, count as an atom's unless the density has a maximum there.", "The values leave out spin–orbit coupling."], "caution": "The crystal's structure or ground state is in some doubt; see the notes after the results.", "values": {"mean_charges_e": {"Y": 1.57, "Ir": -1.49, "Si": -0.08}, "mean_basin_volumes_Å3": {"Y": 16.9, "Ir": 20.6, "Si": 19.3}}, "structure": {"origin_choice": 2, "cell": {"a": 4.054, "c": 6.914}, "sites": [["Y", "2c", 0.25, 0.25, 0.3288], ["Ir", "2a", 0.75, 0.25, 0], ["Si", "2c", 0.25, 0.25, 0.801]], "relaxed_in": "r²SCAN", "starting_structure": "a calculated one from the Alexandria database"}, "ground_state": {"method": "r²SCAN", "program": "our DFT code", "energy_above_hull_meV_per_atom": 68, "magnetic_order": "ferromagnetic", "kind_of_order_is_decided_in_this_method": false}, "notes_on_the_results": {"notes": ["The remaining notes are on the crystal's structure and ground state.", "The crystal lies 68 meV per atom above another structure of this formula, one from the Materials Project in space group Pnma.", "The magnetic order is undecided, since a rougher run with opposed spins, which are slight within the atomic spheres, ended near or below parallel spins and wasn't followed up. DFT often gives a metal weak moments that the real one lacks, so this one's may not be real."]}, "run_times": {"this_property": ["Our DFT code, r²SCAN single point with Bader charges (6 atoms, 720 k-points, spin-polarised): 69 s on 4 vCPUs (Intel Xeon)."]}}